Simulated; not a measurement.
{"formula": "Ag2CoF4", "space_group": "Pbca", "property": "band gap", "method": {"name": "HSE06, without phonons or spin–orbit coupling", "program": "dft", "known_error": "In our tests on 44 magnetic insulators of 3d metals, HSE06 missed the measured gap, mostly an edge of absorption, by 0.7 eV on average, and was usually too wide."}, "notes": ["The remaining notes are on the crystal's structure and ground state.", "r²SCAN+U can choose the wrong magnetic order, or give one to a crystal that really has none."], "values": {"band_gap_eV": 2.23, "gap_type": "direct", "valence_top_at": "Γ", "conduction_bottom_at": "Γ", "least_direct_gap_eV": 2.23, "sizes_of_the_largest_moments_within_atomic_spheres_μB": {"Co": 2.64}}, "structure": {"cell": {"a": 5.519, "b": 12.701, "c": 5.443}, "sites": [["Ag", "8c", 0.0253, 0.1607, 0.4951], ["Co", "4a", 0, 0, 0], ["F", "8c", 0.0122, 0.6598, 0.5378], ["F", "8c", 0.1805, 0.5153, 0.1787]], "relaxed_in": "r²SCAN+U (U = 2.3 eV on Co)", "starting_structure": "a calculated one from the Alexandria database"}, "ground_state": {"method": "r²SCAN+U", "program": "dft", "energy_above_hull_meV_per_atom": 25, "band_gap_eV": 1.29, "magnetic_order": "antiferromagnetic"}, "run_times": {"this_property": ["HSE06 single point with band energies (28 atoms, 18 k-points, bands at 6 k-points, spin-polarised): 3.7 min on 16 vCPUs (Intel Xeon)."]}}